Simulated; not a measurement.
{"formula": "Gd2Zn17", "space_group": "P6_3/mmc", "property": "electric field gradients and quadrupole couplings", "method": {"name": "r²SCAN", "program": "dft", "known_error": "In our tests on 74 crystals, none a known magnet or with a U, 83 quadrupole couplings lay typically 10% from the measured ones, but small ones can be far off, and in four salts with nearly degenerate d orbitals Fe's Mössbauer splittings were mostly 1.6 to 3 times too large."}, "notes": ["The gradients are for atoms at rest. Vzz is the tensor's principal value of largest size. A coupling is the size of eQVzz/h, for the isotope's tabulated quadrupole moment Q (Stone, IAEA, INDC(NDS)-0833, 2021). A site's number counts its element's sites in the structure's order.", "Spin–orbit coupling is left out, which can move the gradients at and beside Gd. In our tests it moved some heavy elements' by next to nothing, and Bi's in Bi₂Se₃ by over half.", "The gradient at Gd1 and Gd2 is less sure than the known error says: in our tests on three metals, Gd's was 0.4 to 1.6 times the measured one.", "The gradients are those of the magnetic state, whose order, uneven filling of the orbitals or slight distortion can give a site a gradient or an asymmetry that the structure's symmetry forbids. Where it makes a site's atoms differ, the largest is given. An NQR line leaves out the hyperfine field of that order, which would split it.", "The remaining notes are on the crystal's structure and ground state.", "r²SCAN can choose the wrong magnetic order in a metal."], "caution": "Some of these results are doubtful; see the notes after them.", "structure": {"cell": {"a": 8.882, "c": 8.654}, "sites": [["Gd", "2b", 0, 0, 0.25], ["Gd", "2c", "1/3", "2/3", 0.25], ["Zn", "4f", "1/3", "2/3", 0.6018], ["Zn", "6g", 0.5, 0, 0], ["Zn", "12j", 0.3701, 0.0405, 0.25], ["Zn", "12k", 0.1624, 0.3248, 0.0195]], "relaxed_in": "r²SCAN", "starting_structure": "a calculated one from the Materials Project"}, "values": {"sites": {"Gd1": {"Vzz_1e21_V_per_m2": 2.34, "asymmetry": 0.0, "isotope": "155Gd", "quadrupole_coupling_size_MHz": 72.0, "highest_NQR_line_MHz": 36.0}, "Gd2": {"Vzz_1e21_V_per_m2": -4.25, "asymmetry": 0.0, "isotope": "155Gd", "quadrupole_coupling_size_MHz": 131, "highest_NQR_line_MHz": 65.3}, "Zn1": {"Vzz_1e21_V_per_m2": -2.79, "asymmetry": 0.0, "Vzz_axis": "along c (towards a neighbouring Zn)", "isotope": "67Zn", "quadrupole_coupling_size_MHz": 8.22, "highest_NQR_line_MHz": 2.47}, "Zn2": {"Vzz_1e21_V_per_m2": -1.51, "asymmetry": 0.02, "Vzz_axis": "at 43° to its shortest bond (to Zn)", "isotope": "67Zn", "quadrupole_coupling_size_MHz": 4.45, "highest_NQR_line_MHz": 1.34}, "Zn3": {"Vzz_1e21_V_per_m2": -3.2, "asymmetry": 0.79, "Vzz_axis": "at right angles to c", "isotope": "67Zn", "quadrupole_coupling_size_MHz": 9.43, "highest_NQR_line_MHz": 2.58}, "Zn4": {"Vzz_1e21_V_per_m2": 1.43, "asymmetry": 0.14, "Vzz_axis": "at 86° to its shortest bond (to Zn)", "isotope": "67Zn", "quadrupole_coupling_size_MHz": 4.21, "highest_NQR_line_MHz": 1.26}}}, "ground_state": {"method": "r²SCAN", "program": "dft", "energy_above_hull_meV_per_atom": 0, "magnetic_order": "ferrimagnetic", "kind_of_order_is_decided_in_this_method": false}, "notes_on_the_results": {"notes": ["At Gd1 and Gd2, a coarser mesh of k-points may change the gradient by up to a quarter, or by 0.04 × 10²¹ V/m² where it is small.", "The remaining notes are on the crystal's structure and ground state.", "The magnetic order is undecided, since the lowest states are too close to rank with confidence. Its opposed Gd moments are equal, as in an antiferromagnet, and it counts as ferrimagnetic only because no symmetry relates their sites."]}, "run_times": {"this_property": ["r²SCAN single point with electric field gradients, with its SCF unconverged (38 atoms, 6×6×6 k-mesh, spin-polarised): 12 min on 16 vCPUs (Intel Xeon).", "r²SCAN single point with electric field gradients, 3 runs (38 atoms, spin-polarised): from 4.1 min (6×6×6 k-mesh) to 53 min (5×5×5 k-mesh) on 16 vCPUs (Intel Xeon), summing to 62 min.", "Together these used 20 vCPU-hours."]}}